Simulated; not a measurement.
{"formula": "La4Cu3Al", "space_group": "Pmm2", "property": "Bader charges", "method": {"name": "r²SCAN, with Bader's analysis of the density", "program": "our DFT code", "known_error": "In our tests on over 100 crystals, our DFT code's and VASP's mean charges of an element differed by 0.01 e in the median, and by about 0.3 e at most, in perchlorates, where our DFT code's match a calculation with all the electrons."}, "notes": ["Sites are numbered by element in the order of the structure's list, and are given only where an element's atoms differ by 0.05 e or more.", "A Bader charge is not an oxidation state: in a salt it's usually smaller, and in an alloy it also counts how the atoms share the space.", "Our own script averages the atoms' charges, and gives any maximum of the density on a bond between two like atoms of a non-metal or metalloid to those atoms.", "Electrons between the atoms, as in an electride, count as an atom's unless the density has a maximum there."], "caution": "The crystal's structure or ground state is in some doubt; see the notes after the results.", "values": {"mean_charges_e": {"La": 1.07, "Cu": -1.17, "Al": -0.76}, "charges_of_unlike_sites_e": {"La1": 1.04, "La2": 1.04, "La3": 1.06, "La4": 1.13, "Cu1": -1.09, "Cu2": -1.09, "Cu3": -1.32}, "mean_basin_volumes_Å3": {"La": 27.3, "Cu": 24.3, "Al": 26.1}}, "structure": {"cell": {"a": 3.964, "b": 4.552, "c": 11.528}, "sites": [["La", "1a", 0, 0, 0], ["La", "1b", 0, 0.5, 0.3043], ["La", "1c", 0.5, 0, 0.5123], ["La", "1d", 0.5, 0.5, 0.7842], ["Cu", "1a", 0, 0, 0.7081], ["Cu", "1b", 0, 0.5, 0.5903], ["Cu", "1c", 0.5, 0, 0.2078], ["Al", "1d", 0.5, 0.5, 0.0867]], "relaxed_in": "r²SCAN", "starting_structure": "a calculated one from the Alexandria database"}, "ground_state": {"method": "r²SCAN", "program": "our DFT code", "energy_above_hull_meV_per_atom": 59, "magnetic_order": "antiferromagnetic", "kind_of_order_is_decided_in_this_method": false}, "notes_on_the_results": {"notes": ["The remaining notes are on the crystal's structure and ground state.", "Started from a learned potential's guess instead, DFT relaxes the crystal into another form, with space group Pmm2 and 25.74 Å³ per atom, which is 34 meV per atom lower, and which the energy above the hull doesn't count.", "The magnetic order is undecided, since the lowest states are too close to rank with confidence. DFT often gives a metal weak moments that the real one lacks, so this one's may not be real."]}, "run_times": {"this_property": ["Our DFT code, r²SCAN single point with Bader charges (16 atoms, 252 k-points, spin-polarised): 5.8 min on 16 vCPUs (AMD EPYC)."]}}